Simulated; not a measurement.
{"material": "amorphous Tb₀.₆P₀.₄O₁.₉ on Ge₇Sn", "family": "amorphous insulators on silicon, germanium and other cubic channels", "design": {"channel": "Ge7Sn", "host": "Tb", "guest": "P", "share": 0.4, "nitrogen": 0}, "what": "one periodic stack of amorphous Tb₀.₆P₀.₄O₁.₉ and Ge₇Sn(001), with two interfaces", "formula": "Sn12Tb28Ge76O103P18", "method": "A stack is periodic, with two abrupt interfaces on Ge₇Sn(001), and has no native oxide, interlayer, hydrogen or fixed charge. The insulator has just enough extra anions to take the electrons of the faces' cut bonds. The channel is an unstrained, ordered cell of eight atoms, and not a random alloy. The insulator was melted and quenched between the faces by the learned potential PET-MAD, with every mass set to 25 u, under restraints that keep the channel whole, its back bonds free of anions, the anions apart and the film unpolarised. Then r²SCAN relaxed it for up to about eight steps at one k-point, with the channel's inner planes held, and lined up the two sides by the potentials at their atoms. The insulator's edges are medians over 6 cells of the glass alone, which PET-MAD quenched and r²SCAN relaxed. They are from PBE0 with 1/ε∞ of exact exchange, in one snapshot of PET-MAD's zero-point and 300 K vibrations. The channel's edges are HSE06's at r²SCAN's lattice, with the valence edge raised as spin–orbit coupling raises r²SCAN's. The code is our DFT code, but for the channel's lattice and spin–orbit shift and the glass's ε∞, which are VASP's.", "check_against_measurements": {"summary": "This method failed its check, against internal photoemission from one group on 12 channels and photoemission from seven groups on silicon. Between channels, a change in the insulator's conduction edge over the channel's valence edge was 0.68 eV off (root mean square), where 0.5 was allowed and predicting no change gives 0.70. A change of insulator was 0.69 eV off for electrons, against 0.64, and 0.87 for holes, against 0.92. Without silica, both were about twice as far off as predicting no change. Against internal photoemission, the conduction edges of insulators other than silica lay 0.5 eV too low on silicon, on average, and 0.5 eV too high on germanium. Barriers for holes were 0.7 eV too high on average, and Al₂O₃'s and HfO₂'s on silicon 0.9 to 2.3 eV too high. Nine of the alloy channels weren't compared, SiGe among them. The channel's gap, which the barrier for electrons subtracts, is unchecked, as are the density, the permittivity and the bonds.", "properties": {}}, "known_limit": "Where our DFT code holds a lanthanide's 4f shell in the core, it uses pslibrary's PAW files with an added f projector. That projector was set by agreement with VASP, so a repeat in VASP isn't wholly independent.", "caveats": ["The potential feels no long-range field, and it sets where the ions near the interface end up, and so the interface's dipole. Melting eight pairs again in r²SCAN moved their mean barriers by up to 0.7 eV, and the standard errors leave that out.", "A stack has a gap if r²SCAN gives it over 0.3 eV at its one k-point. The others are averaged in, and the mean is unsound if they are the majority.", "The learned potential treated Tb as Y. DFT has Tb with its 4f shell in the core, so the edges leave out any 4f levels.", "By our own rule, a cell is partly crystallised if its cations' strongest Bragg peak is over half a perfect crystal's. Glassy ones have 0.15 to 0.4 of it, and some lie between.", "The hybrid's gaps of these glasses can miss those of real films by about 2 eV either way. Silica's is 9.9 eV against a measured 8.9 (Afanas'ev and Stesmans, 2000)."], "caution": "Some of these results are doubtful; see the notes after them.", "this_stack": {"electron_barrier_ev": 3.463, "hole_barrier_ev": 3.798, "r2scan_gap_at_one_k_point_ev": 0.485}, "mean_of_all_stacks": {"electron_barrier_ev": 3.927, "hole_barrier_ev": 3.334, "percent_with_a_gap": 70.0}, "partly_crystallised": false, "strongest_bragg_peak_of_the_cations": 0.187, "mean_atom_of_the_channel_faces": {"bonds_to_insulator_anions": 2.062, "bonds_to_insulator_cations": 0.0, "bonds_along_the_face": 0.0, "share_with_under_four_bonds": 0.0}, "largest_force_left_ev_angstrom": 0.44, "quench_ps": 13.8, "structure_from_learned_potential": {"lattice_angstrom": [[11.592, 0.0, 0.0], [0.0, 11.592, 0.0], [0.0, 0.0, 33.172]], "sites_fractional": [["Ge", 0.9763, 0.9467, 0.4502], ["Ge", 0.245, 0.249, 0.4334], ["Ge", 0.9967, 0.4902, 0.4467], ["Ge", 0.2604, 0.7773, 0.4375], ["Ge", 0.4751, 0.9731, 0.4411], ["Ge", 0.7999, 0.2713, 0.4446], ["Ge", 0.5218, 0.4959, 0.4443], ["Ge", 0.7554, 0.8016, 0.4345], ["Ge", 0.1226, 0.3878, 0.3955], ["Sn", 0.3842, 0.1231, 0.3918], ["Ge", 0.1219, 0.8825, 0.3935], ["Sn", 0.3796, 0.6213, 0.3983], ["Ge", 0.6442, 0.367, 0.3996], ["Sn", 0.8944, 0.1157, 0.3968], ["Ge", 0.6154, 0.8881, 0.3906], ["Sn", 0.8778, 0.6347, 0.4008], ["Ge", 0.0079, 0.2569, 0.3503], ["Ge", 0.2466, 0.9982, 0.3484], ["Ge", 0.0038, 0.754, 0.3508], ["Ge", 0.2504, 0.4985, 0.3507], ["Ge", 0.5135, 0.2607, 0.3511], ["Ge", 0.7498, 0.0035, 0.3499], ["Ge", 0.5021, 0.7514, 0.3497], ["Ge", 0.7506, 0.5017, 0.3531], ["Ge", 0.125, 0.125, 0.3072], ["Ge", 0.375, 0.375, 0.3072], ["Ge", 0.125, 0.625, 0.3072], ["Ge", 0.375, 0.875, 0.3072], ["Ge", 0.625, 0.125, 0.3072], ["Ge", 0.875, 0.375, 0.3072], ["Ge", 0.625, 0.625, 0.3072], ["Ge", 0.875, 0.875, 0.3072], ["Ge", 0.0041, 0.9959, 0.265], ["Ge", 0.2459, 0.2541, 0.265], ["Ge", 0.0041, 0.4959, 0.265], ["Ge", 0.2459, 0.7541, 0.265], ["Ge", 0.5041, 0.9959, 0.265], ["Ge", 0.7459, 0.2541, 0.265], ["Ge", 0.5041, 0.4959, 0.265], ["Ge", 0.7459, 0.7541, 0.265], ["Ge", 0.125, 0.375, 0.2199], ["Sn", 0.375, 0.125, 0.2199], ["Ge", 0.125, 0.875, 0.2199], ["Sn", 0.375, 0.625, 0.2199], ["Ge", 0.625, 0.375, 0.2199], ["Sn", 0.875, 0.125, 0.2199], ["Ge", 0.625, 0.875, 0.2199], ["Sn", 0.875, 0.625, 0.2199], ["Ge", 0.0041, 0.2541, 0.1747], ["Ge", 0.2459, 0.9959, 0.1747], ["Ge", 0.0041, 0.7541, 0.1747], ["Ge", 0.2459, 0.4959, 0.1747], ["Ge", 0.5041, 0.2541, 0.1747], ["Ge", 0.7459, 0.9959, 0.1747], ["Ge", 0.5041, 0.7541, 0.1747], ["Ge", 0.7459, 0.4959, 0.1747], ["Ge", 0.125, 0.125, 0.1325], ["Ge", 0.375, 0.375, 0.1325], ["Ge", 0.125, 0.625, 0.1325], ["Ge", 0.375, 0.875, 0.1325], ["Ge", 0.625, 0.125, 0.1325], ["Ge", 0.875, 0.375, 0.1325], ["Ge", 0.625, 0.625, 0.1325], ["Ge", 0.875, 0.875, 0.1325], ["Ge", 0.0073, 0.9948, 0.0877], ["Ge", 0.2474, 0.2557, 0.0894], ["Ge", 0.997, 0.503, 0.0903], ["Ge", 0.254, 0.7494, 0.0913], ["Ge", 0.4979, 0.001, 0.089], ["Ge", 0.7513, 0.252, 0.0879], ["Ge", 0.5057, 0.4939, 0.0882], ["Ge", 0.7464, 0.7561, 0.0877], ["Ge", 0.1305, 0.3907, 0.0495], ["Sn", 0.3713, 0.1285, 0.0408], ["Ge", 0.1427, 0.8719, 0.0465], ["Sn", 0.3857, 0.6325, 0.0425], ["Ge", 0.6279, 0.3741, 0.0429], ["Sn", 0.8816, 0.1255, 0.0405], ["Ge", 0.6244, 0.8849, 0.0445], ["Sn", 0.8667, 0.6209, 0.0402], ["Ge", 0.0281, 0.2643, 0.0037], ["Ge", 0.2793, 0.9658, 0.9956], ["Ge", 0.0287, 0.7413, 0.0051], ["Ge", 0.2281, 0.5264, 0.0005], ["Ge", 0.5189, 0.2447, 0.9965], ["Ge", 0.7165, 0.0283, 0.9973], ["Ge", 0.5211, 0.7555, 0.9967], ["Ge", 0.7143, 0.5137, 0.9921], ["O", 0.9182, 0.436, 0.887], ["O", 0.2252, 0.0012, 0.7569], ["Tb", 0.1472, 0.141, 0.9178], ["O", 0.6128, 0.6252, 0.9888], ["Tb", 0.4634, 0.5103, 0.6403], ["O", 0.1916, 0.3055, 0.7968], ["O", 0.3404, 0.2682, 0.4772], ["O", 0.2477, 0.4691, 0.9514], ["O", 0.7622, 0.8223, 0.5821], ["O", 0.3121, 0.9966, 0.5839], ["O", 0.9619, 0.3517, 0.9649], ["O", 0.7439, 0.0286, 0.5641], ["P", 0.9317, 0.1124, 0.7415], ["O", 0.9138, 0.3724, 0.5718], ["O", 0.9809, 0.0441, 0.7774], ["O", 0.4898, 0.1997, 0.5983], ["O", 0.9675, 0.6788, 0.9033], ["O", 0.6924, 0.774, 0.4844], ["Tb", 0.0835, 0.7248, 0.5186], ["O", 0.5407, 0.7771, 0.9405], ["Tb", 0.6536, 0.0159, 0.8469], ["O", 0.2644, 0.7324, 0.7857], ["O", 0.7815, 0.7773, 0.6728], ["O", 0.3798, 0.2895, 0.7372], ["O", 0.5622, 0.4204, 0.7798], ["O", 0.0775, 0.797, 0.7559], ["P", 0.9405, 0.3578, 0.6178], ["P", 0.6284, 0.2734, 0.8577], ["O", 0.806, 0.6193, 0.6032], ["O", 0.1377, 0.1873, 0.9793], ["Tb", 0.9345, 0.8337, 0.7025], ["Tb", 0.6014, 0.8224, 0.6736], ["O", 0.6834, 0.8947, 0.7987], ["O", 0.6111, 0.7786, 0.7398], ["Tb", 0.1239, 0.5479, 0.6749], ["O", 0.2817, 0.5395, 0.6273], ["O", 0.2429, 0.1003, 0.6766], ["P", 0.7015, 0.7837, 0.7751], ["O", 0.1031, 0.0588, 0.5952], ["P", 0.7973, 0.6985, 0.5681], ["O", 0.4722, 0.0452, 0.8664], ["O", 0.1949, 0.0723, 0.5269], ["O", 0.4588, 0.9647, 0.4922], ["P", 0.169, 0.6974, 0.7556], ["Tb", 0.8297, 0.302, 0.9185], ["O", 0.588, 0.624, 0.6709], ["O", 0.3401, 0.4705, 0.8504], ["P", 0.3576, 0.0926, 0.8489], ["O", 0.7517, 0.5089, 0.7327], ["O", 0.3273, 0.7481, 0.8909], ["O", 0.4062, 0.3306, 0.6629], ["Tb", 0.8286, 0.1945, 0.5483], ["P", 0.2359, 0.6459, 0.6024], ["O", 0.3976, 0.8716, 0.9814], ["Tb", 0.0972, 0.4235, 0.5491], ["O", 0.6734, 0.2762, 0.5685], ["O", 0.9617, 0.6248, 0.6991], ["O", 0.0555, 0.0486, 0.8602], ["Tb", 0.3455, 0.3627, 0.9064], ["Tb", 0.9075, 0.5917, 0.7652], ["O", 0.8999, 0.3796, 0.4625], ["O", 0.0118, 0.8124, 0.4695], ["O", 0.9416, 0.1229, 0.9163], ["Tb", 0.7907, 0.5872, 0.6683], ["O", 0.1077, 0.6181, 0.9818], ["O", 0.8267, 0.7793, 0.7585], ["O", 0.1551, 0.8755, 0.5556], ["O", 0.9059, 0.4261, 0.7945], ["O", 0.0849, 0.7738, 0.8465], ["O", 0.9933, 0.0437, 0.4976], ["P", 0.9349, 0.0972, 0.8699], ["O", 0.2848, 0.3806, 0.5388], ["O", 0.5856, 0.8531, 0.8765], ["Tb", 0.2147, 0.1865, 0.7473], ["O", 0.1407, 0.1577, 0.4611], ["Tb", 0.25, 0.9065, 0.7012], ["Tb", 0.3963, 0.0835, 0.6391], ["P", 0.5467, 0.2945, 0.5744], ["P", 0.6239, 0.6739, 0.5028], ["P", 0.0145, 0.6696, 0.8601], ["O", 0.4162, 0.4932, 0.7097], ["O", 0.1457, 0.6966, 0.6308], ["O", 0.5006, 0.6996, 0.5114], ["P", 0.3546, 0.3748, 0.7026], ["O", 0.7624, 0.2119, 0.4903], ["O", 0.0827, 0.9163, 0.6741], ["O", 0.7497, 0.958, 0.9525], ["O", 0.9106, 0.2121, 0.8493], ["O", 0.0633, 0.4158, 0.6213], ["O", 0.4297, 0.4613, 0.4888], ["O", 0.4266, 0.9263, 0.6729], ["P", 0.6121, 0.7455, 0.9021], ["O", 0.6768, 0.194, 0.8908], ["O", 0.2768, 0.9874, 0.8476], ["O", 0.0628, 0.5303, 0.4937], ["O", 0.0339, 0.1845, 0.7223], ["O", 0.377, 0.8671, 0.4216], ["O", 0.7422, 0.4665, 0.9415], ["O", 0.2573, 0.7715, 0.4907], ["P", 0.6756, 0.9337, 0.5843], ["Tb", 0.0498, 0.364, 0.8335], ["O", 0.844, 0.0005, 0.8643], ["Tb", 0.0616, 0.4815, 0.928], ["O", 0.6359, 0.5665, 0.475], ["O", 0.5033, 0.3093, 0.8632], ["O", 0.7445, 0.738, 0.9098], ["Tb", 0.3966, 0.8444, 0.5367], ["O", 0.6814, 0.6682, 0.7974], ["O", 0.1007, 0.5641, 0.8601], ["Tb", 0.0537, 0.0943, 0.6595], ["O", 0.1714, 0.5993, 0.5643], ["O", 0.9433, 0.2262, 0.6244], ["O", 0.2477, 0.994, 0.9435], ["O", 0.5243, 0.4166, 0.5896], ["O", 0.8975, 0.0301, 0.7065], ["Tb", 0.2778, 0.6435, 0.8459], ["O", 0.9093, 0.6466, 0.8331], ["O", 0.0475, 0.2344, 0.5261], ["O", 0.6429, 0.2026, 0.818], ["O", 0.6539, 0.9565, 0.629], ["O", 0.4855, 0.2896, 0.5301], ["O", 0.1106, 0.5834, 0.7668], ["O", 0.6314, 0.148, 0.979], ["O", 0.8325, 0.1915, 0.753], ["O", 0.1407, 0.3295, 0.8957], ["O", 0.4585, 0.3085, 0.9545], ["O", 0.3395, 0.7188, 0.5902], ["O", 0.5643, 0.8929, 0.5651], ["Tb", 0.7458, 0.3448, 0.7781], ["Tb", 0.8787, 0.8704, 0.9216], ["O", 0.9928, 0.8409, 0.9679], ["O", 0.3759, 0.1519, 0.8085], ["O", 0.6892, 0.6454, 0.5435], ["P", 0.3808, 0.3534, 0.5099], ["P", 0.1865, 0.9959, 0.5687], ["O", 0.9023, 0.705, 0.5421], ["Tb", 0.5785, 0.5709, 0.7435], ["Tb", 0.7709, 0.5579, 0.8784], ["P", 0.0927, 0.131, 0.5031], ["O", 0.2203, 0.6933, 0.7126], ["O", 0.8229, 0.9338, 0.4484], ["O", 0.309, 0.1784, 0.8808], ["O", 0.7081, 0.3807, 0.8543], ["Tb", 0.1229, 0.9362, 0.8058], ["O", 0.2231, 0.392, 0.7012], ["O", 0.5838, 0.6302, 0.8834], ["Tb", 0.3946, 0.8964, 0.9117], ["Tb", 0.3994, 0.3473, 0.8047], ["O", 0.8586, 0.4168, 0.6467]]}, "structure_after_r2scan": {"lattice_angstrom": [[11.592, 0.0, 0.0], [0.0, 11.592, 0.0], [0.0, 0.0, 33.172]], "sites_fractional": [["Ge", 0.9745, 0.9502, 0.4411], ["Ge", 0.2294, 0.2442, 0.432], ["Ge", 0.9849, 0.487, 0.4465], ["Ge", 0.2609, 0.7686, 0.4356], ["Ge", 0.4662, 0.971, 0.4404], ["Ge", 0.7857, 0.2761, 0.4401], ["Ge", 0.5134, 0.4905, 0.444], ["Ge", 0.7485, 0.7941, 0.4309], ["Ge", 0.1129, 0.3866, 0.3956], ["Sn", 0.3737, 0.1215, 0.3925], ["Ge", 0.121, 0.8723, 0.3928], ["Sn", 0.3753, 0.6135, 0.3974], ["Ge", 0.6334, 0.3686, 0.3982], ["Sn", 0.8903, 0.1246, 0.3972], ["Ge", 0.6104, 0.8895, 0.3896], ["Sn", 0.8751, 0.6319, 0.3993], ["Ge", 0.0058, 0.2547, 0.3489], ["Ge", 0.2424, 0.992, 0.348], ["Ge", 0.0035, 0.7511, 0.3491], ["Ge", 0.246, 0.4932, 0.3498], ["Ge", 0.5073, 0.256, 0.3505], ["Ge", 0.75, 0.0045, 0.3497], ["Ge", 0.4999, 0.7493, 0.3495], ["Ge", 0.7462, 0.4992, 0.352], ["Ge", 0.125, 0.125, 0.3072], ["Ge", 0.375, 0.375, 0.3072], ["Ge", 0.125, 0.625, 0.3072], ["Ge", 0.375, 0.875, 0.3072], ["Ge", 0.625, 0.125, 0.3072], ["Ge", 0.875, 0.375, 0.3072], ["Ge", 0.625, 0.625, 0.3072], ["Ge", 0.875, 0.875, 0.3072], ["Ge", 0.0041, 0.9959, 0.265], ["Ge", 0.2459, 0.2541, 0.265], ["Ge", 0.0041, 0.4959, 0.265], ["Ge", 0.2459, 0.7541, 0.265], ["Ge", 0.5041, 0.9959, 0.265], ["Ge", 0.7459, 0.2541, 0.265], ["Ge", 0.5041, 0.4959, 0.265], ["Ge", 0.7459, 0.7541, 0.265], ["Ge", 0.125, 0.375, 0.2199], ["Sn", 0.375, 0.125, 0.2199], ["Ge", 0.125, 0.875, 0.2199], ["Sn", 0.375, 0.625, 0.2199], ["Ge", 0.625, 0.375, 0.2199], ["Sn", 0.875, 0.125, 0.2199], ["Ge", 0.625, 0.875, 0.2199], ["Sn", 0.875, 0.625, 0.2199], ["Ge", 0.0041, 0.2541, 0.1747], ["Ge", 0.2459, 0.9959, 0.1747], ["Ge", 0.0041, 0.7541, 0.1747], ["Ge", 0.2459, 0.4959, 0.1747], ["Ge", 0.5041, 0.2541, 0.1747], ["Ge", 0.7459, 0.9959, 0.1747], ["Ge", 0.5041, 0.7541, 0.1747], ["Ge", 0.7459, 0.4959, 0.1747], ["Ge", 0.125, 0.125, 0.1325], ["Ge", 0.375, 0.375, 0.1325], ["Ge", 0.125, 0.625, 0.1325], ["Ge", 0.375, 0.875, 0.1325], ["Ge", 0.625, 0.125, 0.1325], ["Ge", 0.875, 0.375, 0.1325], ["Ge", 0.625, 0.625, 0.1325], ["Ge", 0.875, 0.875, 0.1325], ["Ge", 0.0082, 0.9904, 0.0895], ["Ge", 0.2507, 0.2536, 0.0897], ["Ge", 0.997, 0.5023, 0.0905], ["Ge", 0.2525, 0.7492, 0.091], ["Ge", 0.4979, 0.0002, 0.0897], ["Ge", 0.7496, 0.2514, 0.0894], ["Ge", 0.5018, 0.4944, 0.0892], ["Ge", 0.7457, 0.7577, 0.088], ["Ge", 0.1298, 0.386, 0.0507], ["Sn", 0.3741, 0.1256, 0.04], ["Ge", 0.1367, 0.8684, 0.0463], ["Sn", 0.3785, 0.6266, 0.0416], ["Ge", 0.6227, 0.3716, 0.0457], ["Sn", 0.8802, 0.1194, 0.044], ["Ge", 0.6218, 0.8855, 0.0447], ["Sn", 0.8686, 0.6246, 0.0404], ["Ge", 0.0264, 0.2534, 0.0086], ["Ge", 0.2726, 0.9644, 0.9979], ["Ge", 0.0286, 0.7384, 0.0025], ["Ge", 0.2199, 0.5184, 0.0004], ["Ge", 0.5256, 0.2414, 0.997], ["Ge", 0.724, 0.0233, 0.9982], ["Ge", 0.516, 0.7541, 0.9994], ["Ge", 0.7082, 0.5143, 0.9988], ["O", 0.8894, 0.3946, 0.8932], ["O", 0.1972, 0.9675, 0.7585], ["Tb", 0.1263, 0.1242, 0.9181], ["O", 0.6145, 0.63, 0.9909], ["Tb", 0.4469, 0.4923, 0.6378], ["O", 0.1738, 0.2831, 0.7988], ["O", 0.3295, 0.2858, 0.4722], ["O", 0.2344, 0.453, 0.9525], ["O", 0.7611, 0.8191, 0.5748], ["O", 0.2963, 0.0068, 0.5883], ["O", 0.9466, 0.339, 0.9727], ["O", 0.7283, 0.024, 0.5618], ["P", 0.9045, 0.087, 0.7433], ["O", 0.9045, 0.3488, 0.5723], ["O", 0.9446, 0.9974, 0.7749], ["O", 0.49, 0.178, 0.5985], ["O", 0.9348, 0.6334, 0.9088], ["O", 0.6879, 0.7759, 0.482], ["Tb", 0.076, 0.7268, 0.5167], ["O", 0.5328, 0.7772, 0.9432], ["Tb", 0.6301, 0.0022, 0.8447], ["O", 0.2164, 0.724, 0.7957], ["O", 0.7611, 0.7653, 0.6752], ["O", 0.3498, 0.2739, 0.7359], ["O", 0.5355, 0.4, 0.7766], ["O", 0.028, 0.7585, 0.7643], ["P", 0.926, 0.3548, 0.6188], ["P", 0.6116, 0.2653, 0.8572], ["O", 0.7805, 0.6186, 0.603], ["O", 0.1258, 0.1758, 0.9798], ["Tb", 0.906, 0.8258, 0.7093], ["Tb", 0.5786, 0.8078, 0.6693], ["O", 0.6431, 0.8849, 0.7951], ["O", 0.5789, 0.7685, 0.7355], ["Tb", 0.1095, 0.5477, 0.6755], ["O", 0.2651, 0.5254, 0.6253], ["O", 0.2183, 0.0847, 0.6807], ["P", 0.6583, 0.7697, 0.7736], ["O", 0.0787, 0.0349, 0.5966], ["P", 0.7863, 0.6894, 0.5657], ["O", 0.4493, 0.0272, 0.8671], ["O", 0.1801, 0.0739, 0.5303], ["O", 0.4453, 0.9674, 0.4918], ["P", 0.136, 0.6778, 0.7622], ["Tb", 0.7982, 0.2758, 0.9352], ["O", 0.5696, 0.6064, 0.6693], ["O", 0.3209, 0.4506, 0.8524], ["P", 0.335, 0.0728, 0.8488], ["O", 0.7311, 0.4969, 0.7337], ["O", 0.3044, 0.7299, 0.8975], ["O", 0.3772, 0.3044, 0.6613], ["Tb", 0.8152, 0.1824, 0.5397], ["P", 0.2355, 0.6431, 0.6038], ["O", 0.3872, 0.8657, 0.9843], ["Tb", 0.084, 0.43, 0.5498], ["O", 0.6576, 0.2634, 0.5606], ["O", 0.9429, 0.6119, 0.6999], ["O", 0.0277, 0.01, 0.8661], ["Tb", 0.331, 0.3436, 0.9082], ["Tb", 0.8881, 0.5773, 0.7666], ["O", 0.8839, 0.3808, 0.4622], ["O", 0.0113, 0.8383, 0.4737], ["O", 0.9205, 0.1279, 0.9128], ["Tb", 0.772, 0.5761, 0.6685], ["O", 0.1013, 0.6093, 0.9818], ["O", 0.7869, 0.7554, 0.7617], ["O", 0.1676, 0.8697, 0.5545], ["O", 0.8873, 0.4089, 0.7943], ["O", 0.0323, 0.7638, 0.8578], ["O", 0.9747, 0.065, 0.5013], ["P", 0.9158, 0.0833, 0.8683], ["O", 0.2735, 0.3907, 0.5363], ["O", 0.5686, 0.8374, 0.8768], ["Tb", 0.1968, 0.1561, 0.7507], ["O", 0.1393, 0.1437, 0.4617], ["Tb", 0.2329, 0.8872, 0.6996], ["Tb", 0.3782, 0.0882, 0.6433], ["P", 0.5336, 0.2741, 0.5721], ["P", 0.6166, 0.6759, 0.4989], ["P", 0.9817, 0.6447, 0.8654], ["O", 0.3959, 0.472, 0.7056], ["O", 0.1645, 0.7038, 0.6365], ["O", 0.4933, 0.702, 0.5072], ["P", 0.3273, 0.3567, 0.7006], ["O", 0.7414, 0.2076, 0.4836], ["O", 0.0576, 0.8963, 0.6789], ["O", 0.7604, 0.9535, 0.9536], ["O", 0.9162, 0.1822, 0.8389], ["O", 0.0341, 0.4384, 0.6211], ["O", 0.445, 0.4545, 0.4933], ["O", 0.4111, 0.9226, 0.6722], ["P", 0.5995, 0.7359, 0.9045], ["O", 0.6653, 0.1939, 0.8911], ["O", 0.2524, 0.9693, 0.8484], ["O", 0.0523, 0.5302, 0.493], ["O", 0.0133, 0.1564, 0.7289], ["O", 0.3894, 0.8466, 0.4238], ["O", 0.7268, 0.4545, 0.9492], ["O", 0.2517, 0.7587, 0.4887], ["P", 0.6674, 0.924, 0.5818], ["Tb", 0.0292, 0.3455, 0.8344], ["O", 0.8156, 0.9953, 0.8649], ["Tb", 0.04, 0.4563, 0.9311], ["O", 0.6295, 0.5726, 0.4692], ["O", 0.4842, 0.2916, 0.8637], ["O", 0.7318, 0.7299, 0.9109], ["Tb", 0.3844, 0.8415, 0.5345], ["O", 0.622, 0.6604, 0.7964], ["O", 0.0772, 0.549, 0.8619], ["Tb", 0.032, 0.0767, 0.6625], ["O", 0.1585, 0.6107, 0.5672], ["O", 0.9572, 0.2338, 0.6329], ["O", 0.2406, 0.9894, 0.9458], ["O", 0.5105, 0.3946, 0.5887], ["O", 0.8677, 0.0209, 0.7045], ["Tb", 0.2595, 0.6233, 0.852], ["O", 0.88, 0.6183, 0.8372], ["O", 0.0578, 0.252, 0.5226], ["O", 0.6234, 0.1891, 0.8185], ["O", 0.6537, 0.9385, 0.627], ["O", 0.4546, 0.2673, 0.5312], ["O", 0.0942, 0.5548, 0.769], ["O", 0.6572, 0.1608, 0.9802], ["O", 0.8088, 0.1669, 0.7569], ["O", 0.1249, 0.3127, 0.8978], ["O", 0.4617, 0.299, 0.9545], ["O", 0.3476, 0.7015, 0.5914], ["O", 0.5552, 0.8806, 0.5642], ["Tb", 0.7246, 0.3302, 0.7782], ["Tb", 0.8756, 0.8555, 0.9176], ["O", 0.9997, 0.8295, 0.962], ["O", 0.3548, 0.1271, 0.8074], ["O", 0.6798, 0.6405, 0.5393], ["P", 0.3709, 0.3537, 0.5092], ["P", 0.1754, 0.9923, 0.5705], ["O", 0.8967, 0.6822, 0.5425], ["Tb", 0.5543, 0.554, 0.7416], ["Tb", 0.7518, 0.5318, 0.8866], ["P", 0.0841, 0.1362, 0.504], ["O", 0.1957, 0.6893, 0.7209], ["O", 0.822, 0.9237, 0.4406], ["O", 0.2875, 0.1633, 0.8791], ["O", 0.6801, 0.3772, 0.8492], ["Tb", 0.0954, 0.9059, 0.809], ["O", 0.1986, 0.3842, 0.6981], ["O", 0.5671, 0.6168, 0.8901], ["Tb", 0.3786, 0.8816, 0.9145], ["Tb", 0.377, 0.3268, 0.8054], ["O", 0.8285, 0.4047, 0.6436]]}, "definitions": "The barrier for holes is the channel's valence edge less the insulator's, and that for electrons is the insulator's conduction edge less the channel's. By our own rule, the glass's valence edge passes over one filled level for every 20 anions, which in oxides usually puts it 0.2 to 0.7 eV under the highest, and with nitrogen can put it further. Its conduction edge passes over up to as many empty levels that are spread over fewer than ten atoms.", "notes_on_the_results": {"caveats": ["The channel has next to no gap in this calculation, and any that the real one has would lower the barrier for electrons."]}, "run_times": ["r²SCAN and HSE06 on the channel's crystal in our DFT code (8 atoms): 55 s on 16 vCPUs (Intel Xeon).", "melt, quench and vibrations of the glass with PET-MAD, 6 runs (104 atoms): 1,727 to 1,852 s each on 4 vCPUs (AMD EPYC).", "r²SCAN relaxation of the glass in our DFT code, 6 runs (104 atoms): 229 to 888 s each on 16 vCPUs (AMD EPYC, Intel Xeon).", "levels of the glass in our DFT code, once with HSE06 and twice with dielectric-dependent PBE0, 6 runs (104 atoms): 313 to 579 s each on 16 vCPUs (Intel Xeon).", "melt and quench of the insulator on the channel with PET-MAD, 10 runs (237 atoms): 518 to 1,222 s each on 16 vCPUs (AMD EPYC, Intel Xeon).", "r²SCAN relaxation of the stack in our DFT code, 10 runs (237 atoms): 330 to 985 s each on 16 vCPUs (AMD EPYC, Intel Xeon)."]}